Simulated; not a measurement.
{"formula": "Rh2Zn5", "space_group": "Pbam", "property": "electric field gradients and quadrupole couplings", "method": {"name": "r²SCAN", "program": "dft", "known_error": "In our tests on 74 crystals, 83 quadrupole couplings of various elements lay typically 10% from the measured ones, and within 25% four times in five, though small ones can be far off."}, "notes": ["The gradients are for atoms at rest. Vzz is the tensor's principal value of largest size. A coupling is the size of eQVzz/h, for the isotope's tabulated quadrupole moment Q (Stone, IAEA, INDC(NDS)-0833, 2021). A site's number counts its element's sites in the structure's order."], "caution": "Some of these results are doubtful; see the notes after them.", "values": {"sites": {"Rh": {"Vzz_1e21_V_per_m2": 3.3, "asymmetry": 0.6}, "Zn1": {"Vzz_1e21_V_per_m2": 9.88, "asymmetry": 0.57, "Vzz_axis": "at 88° to its shortest bond (to Rh)", "isotope": "67Zn", "quadrupole_coupling_size_MHz": 29.1, "highest_NQR_line_MHz": 8.28}, "Zn2": {"Vzz_1e21_V_per_m2": 11.2, "asymmetry": 0.3, "Vzz_axis": "along c", "isotope": "67Zn", "quadrupole_coupling_size_MHz": 32.9, "highest_NQR_line_MHz": 9.72}, "Zn3": {"Vzz_1e21_V_per_m2": 9.59, "asymmetry": 0.43, "Vzz_axis": "at 89° to its shortest bond (to Rh)", "isotope": "67Zn", "quadrupole_coupling_size_MHz": 28.3, "highest_NQR_line_MHz": 8.2}}}, "structure": {"cell": {"a": 5.126, "b": 9.805, "c": 4.043}, "sites": [["Rh", "4g", 0.1398, 0.1451, 0], ["Zn", "2b", 0, 0, 0.5], ["Zn", "4g", 0.1529, 0.4037, 0], ["Zn", "4h", 0.1028, 0.731, 0.5]], "relaxed_in": "r²SCAN", "starting_structure": "a guess, made by putting other elements into another crystal's structure, and relaxing or resizing it with learned potentials"}, "ground_state": {"method": "r²SCAN", "program": "dft", "energy_above_hull_meV_per_atom": 0, "magnetic_order": "none"}, "notes_on_the_results": {"notes": ["At Rh, a coarser mesh of k-points may change the gradient by up to a quarter, or by 0.04 × 10²¹ V/m² where it is small."]}, "run_times": {"this_property": ["r²SCAN single point with electric field gradients, 2 runs (14 atoms): 12 s (448 k-points) and 23 s (960 k-points) on 16 vCPUs (AMD EPYC)."]}}